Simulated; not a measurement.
{"formula": "NaNd(SeO4)2", "space_group": "I-4m2", "property": "refractive index and optical absorption", "method": {"name": "r²SCAN by independent particles, moved to HSE06's gap, without excitons, local fields, phonons or spin–orbit coupling", "program": "our DFT code", "known_error": "We have no test with 4f electrons held in the core, and in our tests on 54 other crystals with direct gaps over 1.2 eV, it missed the refractive index measured below the gap by 3% on average."}, "notes": ["The 4f electrons of Nd are held in the core, so every transition from or to them is missing, and the real crystal can absorb light below these onsets.", "The remaining notes are on the crystal's structure and ground state.", "Nd is calculated as trivalent, with its 4f electrons held in the core, so their moment and levels are left out. Its PAW file is pslibrary's, regenerated with an added f projector that was set by agreement with VASP.", "The gap in r²SCAN is usually too narrow, but the 4f levels that are left out, above all Pr's and Tb's, can really lie inside a wide gap, and make the real one narrower still."], "values": {"refractive_index_at_long_wavelengths": 1.72, "electronic_permittivity": 2.97, "refractive_index_at_589_nm": 1.74, "refractive_index_at_589_nm_by_polarisation": {"across c": 1.71, "along c": 1.8}, "birefringence_at_long_wavelengths": 0.079, "birefringence_at_589_nm": 0.082, "abbe_number": 54, "onset_of_direct_absorption_at_1_per_μm_eV": 6.36, "onset_above_band_gap_eV": 0.58, "onset_of_direct_absorption_at_10_per_μm_eV": 6.91, "direct_absorption_at_589_nm_per_μm": 0, "efficiency_of_an_ideal_solar_cell_0.5_μm_thick_by_direct_absorption_percent": 0.0}, "structure": {"cell": {"a": 7.269, "c": 6.393}, "sites": [["Na", "2a", 0, 0, 0], ["Nd", "2c", 0, 0.5, 0.25], ["Se", "2b", 0, 0, 0.5], ["Se", "2d", 0, 0.5, 0.75], ["O", "8i", 0.1791, 0, 0.6559], ["O", "8i", 0.3235, 0, 0.0882]], "relaxed_in": "r²SCAN", "starting_structure": "a calculated one from the Alexandria database"}, "ground_state": {"method": "r²SCAN", "program": "our DFT code", "energy_above_hull_meV_per_atom": 0, "magnetic_order_without_4f_moments": "none"}, "notes_on_the_results": {"notes": ["Every transition is moved up by 1.31 eV, which makes the least direct gap 5.78 eV, as in HSE06. That is also its band gap.", "The transition across r²SCAN's least direct gap, at Γ, is forbidden or nearly so: its Kane energy 2|p|²/m is under 0.01 eV. The first transition at that point whose mean Kane energy is 1 eV or more lies 0.56 eV higher.", "Direct absorption that is under 1 per μm, but can still matter in a thick piece, begins at the least direct gap of 5.78 eV.", "Some polarisation reaches 1 per μm at 6.35 eV, and at 6.50 eV all of them do, a spread of 0.15 eV. By axis, it is first reached at 6.35 eV across c and 6.50 eV along c.", "Up to 13 eV, the mean ε₂, smoothed by 0.1 eV, has peaks of 3.4 at 8.4 eV, 4.6 at 9.2 eV, 3.8 at 11.7 eV and 3.5 at 12.3 eV.", "The onsets share the error of HSE06's gap. In our tests on crystals other than halides to which it gave 4 to 6 eV, HSE06 missed 14 measured band gaps by 0.4 eV on average, nearly always too narrow, and 28 edges of absorption by as much, either way."]}, "run_times": {"this_property": ["Our DFT code, HSE06 single point with band energies (12 atoms, 3×3×3 k-mesh, bands at 7 k-points): 56 s on 16 vCPUs (Intel Xeon).", "Our DFT code, r²SCAN single point with independent-particle optics (12 atoms, 5×5×5 k-mesh, 92 bands, k·p interpolation between the k-points): 79 s on 4 vCPUs (Intel Xeon).", "Our DFT code, r²SCAN single point with independent-particle optics (12 atoms, 5×5×5 k-mesh, 1 k-point for the optics, 27 empty bands): 15 s on 4 vCPUs (Intel Xeon).", "Together these used 21 vCPU-minutes."]}}